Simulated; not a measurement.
{"formula": "Rh8Zn5B4", "space_group": "Cmmm", "property": "optical response and colour of a metal", "method": {"name": "r²SCAN", "program": "dft", "known_error": "In our tests on 21 metals, its reflectance near 633 nm missed the measured one by 4 percentage points in the median, but by 19 to 28 in copper, TiN and AuAl₂, and in an earlier test by 38 in VN."}, "notes": ["The spectrum is that of independent particles, without local fields or spin–orbit coupling. The free electrons' damping isn't calculated, but taken as 0.1 eV. The transitions between bands are smeared by 0.1 eV, and their lifetimes, which would smooth peaks and dips, are left out.", "A reflectance is a flat surface's at normal incidence, and the colour is that of its mirror reflection in daylight. They and ε are means over polarisations. The film is free-standing and has that mean ε, and the sunlight is AM1.5G. The sphere is far smaller than the wavelength, and a value for a range is a mean over photon energy.", "The lowest plasmon is taken as the first energy at which ε₁ rises through zero with an ε₂ under 2, or under 5 if that zero is sharp. The strongest peak of energy loss can lie far higher. Over 8 eV ε₁ often grazes zero, so the plasmon can be many eV wide, and another zero could have counted. Its energy hasn't been tested against measurement."], "structure": {"cell": {"a": 8.422, "b": 16.947, "c": 2.838}, "sites": [["Rh", "4e", 0.25, 0.25, 0], ["Rh", "4i", 0, 0.1219, 0], ["Rh", "8p", 0.1736, 0.4072, 0], ["Zn", "2c", 0.5, 0, 0.5], ["Zn", "4h", 0.1466, 0, 0.5], ["Zn", "4j", 0, 0.304, 0.5], ["B", "8q", 0.1879, 0.155, 0.5]], "relaxed_in": "r²SCAN", "starting_structure": "a calculated one from the Materials Project"}, "values": {"unscreened_plasma_energy_of_free_electrons_eV": 3.95, "least_unscreened_plasma_energy_over_polarisations_eV": 2.87, "polarisation_of_plasmon_and_onset": "along c", "lowest_plasmon_eV": 16.8, "interband_onset_eV": null, "reflectance_percent": {"450 nm": 44, "550 nm": 49, "633 nm": 51, "650 nm": 52}, "permittivity_at_633_nm": {"ε1": 1.1, "ε2": 18}, "interband_ε2": {"0.5 eV": 48, "0.75 eV": 30, "1 eV": 24, "1.25 eV": 22, "1.5 eV": 21, "2 eV": 18, "3 eV": 11, "5 eV": 8.3}, "colour_CIELAB": {"L*": 76, "a*": -1, "b*": 5, "C*": 5}, "sunlight_absorbed_by_an_opaque_piece_percent": 46, "daylight_through_a_10_nm_film_percent": 27, "width_of_hyperbolic_range_eV": 0.0, "absorption_of_a_small_sphere_in_water_um2_per_um3": {"400 to 700 nm": 17, "700 to 1350 nm": 6.2}, "mean_interband_ε2_from_800_to_2500_nm": 27}, "ground_state": {"method": "r²SCAN", "program": "dft", "energy_above_hull_meV_per_atom": 5, "magnetic_order": "none"}, "notes_on_the_results": {"notes": ["The free electrons' plasma energy is 3.95 eV (3.8 along a, 2.9 along b and 4.9 along c). The plasmon is given for light polarised along c, where the crystal conducts best. That polarisation's ε₁ first rises through zero at 1.37 eV, but with an ε₂ of 14 that is too damped to count as a plasmon. The lowest zero that is sharp, or has little loss, is the plasmon at 16.80 eV.", "For light polarised along c, the ε₂ of the transitions between bands is already over 1 at 0.3 eV, the lowest energy that is looked at, so no onset is given. A clear window, in which it stays under 1 just above the plasmon, is looked for only where the plasmon lies under 5 eV.", "At 633 nm, depending on the polarisation, it reflects 50% along a, 53% along b and 49% along c, a contrast of 4 points.", "The absorption of a small sphere of it in water has no strong, clear peak between 0.5 and 5 eV, but rises to 44 μm² per μm³ by 5 eV. The sphere's plasmon needs ε₁ near −3.5 and a small ε₂.", "From 2.10 eV to 2.70 eV, ε₁ is negative for one polarisation and positive for another, and that is the widest of several such stretches. But to count as hyperbolic it has to be larger in size than ε₂ in both, and no such range is 0.05 eV wide. Within that stretch it comes nearest at 2.54 eV, where ε is 0.83 + 15i along a, −1.0 + 14i along b and 0.89 + 12i along c."]}, "run_times": {"this_property": ["r²SCAN single point with independent-particle optics (17 atoms, 288 k-points, 106 empty bands): 41 min on 4 vCPUs (AMD EPYC)."]}}